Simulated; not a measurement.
{"formula": "Ba3Pt4Zn2In2", "space_group": "P-3m1", "property": "plasma frequency and Fermi velocity", "method": {"name": "r²SCAN", "program": "The DFT code and BoltzTraP2 26.3.1", "known_error": "In our tests on 28 metals, its plasma frequencies missed the measured ones by 13% in the median and were mostly too high, most of all in the magnets Fe and FeSn, at 1.7 and 2.6 times the measured."}, "notes": ["BoltzTraP2 interpolated the bands from 1554 irreducible k-points. The sums over the Fermi surface are at 300 K, without spin–orbit coupling. The plasma frequency is Drude's, unscreened. All electrons are taken to have one mean free path λ, which isn't calculated. Correlations that make electrons heavier are left out."], "values": {"plasma_frequency_eV": 3.5, "rms_fermi_velocity_1e5_m_per_s": 5.98, "resistivity_times_mean_free_path_1e-16_ohm_m2": 25.5, "lowest_plasma_frequency_eV": 2.55, "highest_plasma_frequency_eV": 3.89, "resistivity_times_mean_free_path_along_best_axis_1e-16_ohm_m2": 20.8, "resistivity_times_mean_free_path_along_worst_axis_1e-16_ohm_m2": 47.4}, "structure": {"cell": {"a": 4.498, "c": 16.627}, "sites": [["Ba", "1a", 0, 0, 0], ["Ba", "2c", 0, 0, 0.2738], ["Pt", "2d", "1/3", "2/3", 0.1341], ["Pt", "2d", "1/3", "2/3", 0.6025], ["Zn", "2d", "1/3", "2/3", 0.8642], ["In", "2d", "1/3", "2/3", 0.4374]], "relaxed_in": "r²SCAN", "starting_structure": "a calculated one from the Alexandria database"}, "ground_state": {"method": "r²SCAN", "program": "dft", "energy_above_hull_meV_per_atom": 74, "magnetic_order": "none"}, "notes_on_the_results": {"notes": ["The plasma frequency is 3.89 eV in the ab plane and 2.55 along c, with a root mean square of 3.50. On their own k-mesh, these sums have 0.35 states per eV and atom at the Fermi level.", "The resistivity times λ is 20.8 × 10⁻¹⁶ Ω m² in the ab plane and 47.4 along c, with a harmonic mean of 25.5."]}, "run_times": {"this_property": ["r²SCAN single point with band energies, 10 runs (11 atoms, 225 k-points): from 9 s (bands at 38 k-points) to 58 s (bands at 777 k-points) on 16 vCPUs, summing to 5.2 min.", "BoltzTraP2, band interpolation and Boltzmann transport, 5 runs (11 atoms, 6 bands): from 6 s (100 irreducible k-points) to 16 s (1,554 irreducible k-points) on 4 vCPUs (Intel Xeon), summing to 44 s.", "Together these used 86 vCPU-minutes."]}}